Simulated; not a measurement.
{"formula": "Tl3Bi3TiSe8", "space_group": "R-3m", "property": "electric field gradients and quadrupole couplings", "method": {"name": "r²SCAN+rVV10", "program": "dft", "known_error": "In our tests on 74 crystals, 83 quadrupole couplings of various elements lay typically 10% from the measured ones, and within 25% four times in five, though small ones can be far off."}, "notes": ["The gradients are for atoms at rest. Vzz is the tensor's principal value of largest size. A coupling is the size of eQVzz/h, for the isotope's tabulated quadrupole moment Q (Stone, IAEA, INDC(NDS)-0833, 2021, and for Bi arXiv:2503.19488). A site's number counts its element's sites in the structure's order. The gradients are calculated with harder PAW data than usual, which can change the gradients at elements other than Bi by about a tenth.", "Spin–orbit coupling is left out, which can move the gradients at and beside Tl and Bi. In our tests it moved some heavy elements' by next to nothing, and Bi's in Bi₂Se₃ by over half.", "The remaining notes are on the crystal's structure and ground state.", "The ground state's two gaps alone don't show whether spin–orbit coupling has inverted the bands.", "Without spin–orbit coupling, the gap in r²SCAN+rVV10 of a compound of Pb, Bi or Po can be far wider than the real one, as it is in PbTe and Bi₂Te₃.", "With spin–orbit coupling a gap in r²SCAN+rVV10 is usually too narrow, unless the bands are inverted, so it needn't be nearer the real one than the gap without."], "structure": {"cell": {"a": 8.218, "c": 22.937}, "sites": [["Tl", "9d", 0.5, 0, 0.5], ["Bi", "9e", 0.5, 0, 0], ["Ti", "3a", 0, 0, 0], ["Se", "6c", 0, 0, 0.2594], ["Se", "18h", 0.1502, 0.8498, 0.0663]], "relaxed_in": "r²SCAN+rVV10", "starting_structure": "a calculated one from the Alexandria database"}, "values": {"sites": {"Tl": {"Vzz_1e21_V_per_m2": -8.95, "asymmetry": 0.65}, "Bi": {"Vzz_1e21_V_per_m2": -4.76, "asymmetry": 0.4, "Vzz_axis": "at 67° to its shortest bond (to Se)", "isotope": "209Bi", "quadrupole_coupling_size_MHz": 48.6, "highest_NQR_line_MHz": 7.99}, "Ti": {"Vzz_1e21_V_per_m2": 0.175, "asymmetry": 0.0, "isotope": "49Ti", "quadrupole_coupling_size_MHz": 1.04, "highest_NQR_line_MHz": 0.224}, "Se1": {"Vzz_1e21_V_per_m2": 2.94, "asymmetry": 0.0}, "Se2": {"Vzz_1e21_V_per_m2": -11.7, "asymmetry": 0.29}}}, "ground_state": {"method": "r²SCAN+rVV10", "program": "dft", "energy_above_hull_meV_per_atom": 40, "magnetic_order": "none"}, "notes_on_the_results": {"notes": ["By Löwdin's projections, Bi's p orbital along the axis of Vzz holds 0.78 electrons, and the two across it 0.76 each on average. These counts move charge from anions to cations, so they compare only between sites with like neighbours, and to about 0.03 electron. In our tests an imbalance of under 0.2 electron followed the gradient poorly."]}, "run_times": {"this_property": ["r²SCAN+rVV10 single point with electric field gradients (15 atoms, 108 k-points, 800 eV cutoff): 85 s on 4 vCPUs (AMD EPYC).", "r²SCAN+rVV10 single point (15 atoms, 108 k-points): 32 s on 4 vCPUs (AMD EPYC).", "Together these used 7.8 vCPU-minutes."]}}